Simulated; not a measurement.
{"material": "amorphous Si₈₈Mg₁₂ oxynitride with 87% N", "family": "silicate glasses and oxynitrides", "design": {"base": "Si", "second": "Mg", "second_percent": 12, "third": null, "third_percent": 0, "fourth": null, "fourth_percent": 0, "nitrogen": 87}, "nominal_atomic_percent": {"Mg": 5.19, "N": 49.34, "O": 7.37, "Si": 38.09}, "method": "The learned potential PET-MAD-S 1.6 cooled 6 melts of about 98 atoms (starting temperature 3500 to 4300 K) at 76 to 96 K/ps, with its pressure corrected to DFT's, to 45% of their starting temperature, and then to 300 K in a few ps. r²SCAN+rVV10 then relaxed each glass's atoms and volume at 0 K. Springs kept the hot anions from pairing. So fast a quench leaves more disorder than a real glass has, and the composition may really crystallise or unmix. VASP then calculated the cells in r²SCAN+rVV10 at one k-point, without spin. A cell counts as relaxed if no force is over 0.15 eV/Å. A learned potential proposes how the ions follow a strain or a field, and directions in which it slides are pinned. That can leave one cell's modulus a fifth too high. The moduli are Voigt's averages, an upper bound. Neighbours are counted within 1.32 times the cation's usual distance to its three nearest anions, and their means are over the cations. The mean bond length averages each kind of bond's median. The formation energy is from the elements' crystals and molecules, whose runs had their own cutoff and k-meshes, with no correction. The electrons' responses are plain r²SCAN's. The spectrum is of independent electrons on a finer mesh, with the empty bands raised by HSE06's shift. Tauc's line is fitted where α is 30,000 to 200,000 per cm, and no gap is given where it ends well below the cells' lowest transitions. The index is at 633 nm, from ε∞ in a finite field, with that spectrum's dispersion.", "check_against_measurements": {"summary": "Against measurements on dense films and bulk glasses of oxides and oxynitrides, this method's mean error, and its root-mean-square error in a change, were: density 1% low and 5% (45 cases); Young's modulus 18% low and 21% (29 cases); index 1% high and 3% (34 cases); dielectric constant κ 3% low and 37% (76 cases); Tauc gap 13% low and 23% (31 cases, and 1 with no value). Over amorphous materials of all sorts, they were 1% high and 2% for 50 bond lengths, and 1% high and 13% for 53 coordination numbers. No formation energy or thermal conductivity was compared.", "properties": {"density": {"bar": "met", "least_change_taken_as_resolved": "12%"}, "Young's modulus": {"bar": "missed, with an error in a change of 21% (23% among films), against a bar of 11% and 64% for predicting no change", "least_change_taken_as_resolved": "26%"}, "refractive index": {"bar": "missed, with an error in a change of 4.1% among films, against a bar of 3.5% and 19% for predicting no change", "least_change_taken_as_resolved": "7%"}, "dielectric constant κ": {"bar": "missed, with an error in a change of 37% (45% among films), against a bar of 15% and 90% for predicting no change", "least_change_taken_as_resolved": "45%"}, "Tauc gap": {"bar": "missed, with an error in a change of 23%, against a bar of 9% and 39% for predicting no change", "least_change_taken_as_resolved": "26%"}, "mean bond length": {"bar": "missed, with an error in a change of 2.7% among films, against a bar of 2% and 22% for predicting no change", "least_change_taken_as_resolved": "4%"}, "mean coordination number": {"bar": "missed, with an error in a change of 13% (15% among films), against a bar of 10% and 69% for predicting no change", "least_change_taken_as_resolved": "17%"}}}, "density_g_per_cm3": {"mean": 3.002, "standard_error": 0.026, "cells": 6}, "youngs_modulus_gpa": {"mean": 229.297, "standard_error": 5.512, "cells": 6}, "refractive_index": {"mean": 1.977, "standard_error": 0.006, "cells": 4}, "static_dielectric_constant": {"mean": 8.402, "standard_error": 0.097, "cells": 4}, "tauc_gap_ev": {"mean": 4.568, "standard_error": 0.114, "cells": 4}, "mean_coordination": {"mean": 4.059, "standard_error": 0.036, "cells": 6}, "mean_bond_length_angstrom": {"mean": 1.782, "standard_error": 0.009, "cells": 6}, "formation_energy_ev_per_atom": {"mean": -1.314, "standard_error": 0.009, "cells": 6}, "reuss_lower_bound_on_youngs_modulus_gpa": 224.372, "neighbours": {"Mg": {"N": {"number": 3.733, "median_distance_angstrom": 2.107}, "O": {"number": 0.8, "median_distance_angstrom": 2.102}}, "N": {"Mg": {"number": 0.386, "median_distance_angstrom": 2.107}, "Si": {"number": 2.797, "median_distance_angstrom": 1.74}}, "O": {"Mg": {"number": 0.558, "median_distance_angstrom": 2.102}, "Si": {"number": 1.953, "median_distance_angstrom": 1.66}}, "Si": {"N": {"number": 3.621, "median_distance_angstrom": 1.74}, "O": {"number": 0.375, "median_distance_angstrom": 1.66}}}, "spectrum": {"note": "Near and below the gap it includes the defect states that so fast a quench leaves.", "photon_energy_ev": [3.6, 4.1, 4.6, 5.1, 5.6, 6.1, 6.6, 7.1, 7.6], "epsilon_2": [0.002, 0.056, 0.066, 0.188, 0.42, 0.775, 1.338, 1.895, 2.502]}, "notes_on_the_results": {"remarks": ["HSE06's highest filled and lowest empty levels at Γ, which may be a defect's, lie 3.88, 4.04, 3.61, 4.52 eV apart in the cells. It puts the six levels on each side of the gap 0.90 eV further apart, on average, than r²SCAN does.", "Tauc's line is fitted to the cells' mean r²SCAN spectrum of independent electrons, raised by that much, where α is 30,000 to 200,000 cm⁻¹. α first reaches 10,000 cm⁻¹ at 4.80 eV and 100,000 cm⁻¹ at 6.10 eV.", "The cells' own indices are 1.962, 1.973, 1.992, 1.980, and those cells' mean density is 2.988 g/cm³."]}, "run_times": ["melt and quench on the learned potential PET-MAD-S 1.6 (with VASP's single points, to correct its pressure), 6 runs (97 to 102 atoms): 5,486 to 6,219 s each on 4 vCPUs (AMD EPYC, Intel Xeon).", "r²SCAN+rVV10 relaxation in VASP, 6 runs (97 to 102 atoms): 176 to 424 s each on 16 vCPUs (AMD EPYC, Intel Xeon).", "r²SCAN response to a field in VASP, 4 runs (97 to 102 atoms): 412 to 898 s each on 16 vCPUs (AMD EPYC).", "r²SCAN+rVV10 force constants in VASP, 4 runs (97 to 102 atoms): 405 to 697 s each on 16 vCPUs (AMD EPYC, Intel Xeon).", "r²SCAN+rVV10 elastic constants in VASP, 6 runs (97 to 102 atoms): 498 to 778 s each on 16 vCPUs (AMD EPYC, Intel Xeon).", "HSE06 levels in VASP, 4 runs (97 to 102 atoms): 107 to 198 s each on 16 vCPUs (AMD EPYC, Intel Xeon).", "r²SCAN optical spectrum in VASP, 4 runs (97 to 102 atoms): 346 to 650 s each on 16 vCPUs (AMD EPYC, Intel Xeon)."]}